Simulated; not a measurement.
{"formula": "ZrP2O7", "space_group": "Pa-3", "property": "spin–orbit splittings at the band edges", "method": {"name": "r²SCAN with spin–orbit coupling", "program": "dft", "known_error": "In our tests on 11 semiconductors with no atom heavier than tellurium, r²SCAN's split-off energies were typically 5% under the measured ones (in Carrier and Wei, arXiv:cond-mat/0403409), while its gaps are usually too narrow, and its spin splittings have had only one test against measurement (Sakano et al., arXiv:1205.3005)."}, "notes": ["The bands, and so the gap, were made self-consistent with spin–orbit coupling, with no atom moved.", "The crystal has an inversion, which with time reversal keeps every level twofold, so no band's spins are split.", "Coordinates of k are in the reciprocal axes of the conventional cell.", "The remaining notes are on the crystal's structure and ground state.", "A real form can lie above another if it is made at high pressure or temperature. DFT can also misrank two forms, as r²SCAN puts rutile above anatase, and hcp Co above bcc.", "The gap in r²SCAN is typically 20 to 30% too narrow, by our tests."], "values": {"r²SCAN_gap_without_the_coupling_eV": 5.31, "r²SCAN_gap_with_the_coupling_eV": 5.3, "valence_top_at": "near k = (0.37, 0, 0.17)", "conduction_bottom_at": "Γ", "valence_spin_splitting_meV": 0, "valence_spin_splitting_coefficient_α_eV_Å": 0, "conduction_split_off_energy_eV": 0.011, "conduction_spin_splitting_meV": 0, "conduction_spin_splitting_coefficient_α_eV_Å": 0}, "structure": {"cell": {"a": 8.469}, "sites": [["Zr", "4a", 0, 0, 0], ["P", "8c", 0.3928, 0.3928, 0.3928], ["O", "4b", 0.5, 0.5, 0.5], ["O", "24d", 0.0572, 0.7241, 0.4217]], "relaxed_in": "r²SCAN", "starting_structure": "a calculated one from the Materials Project"}, "ground_state": {"method": "r²SCAN", "program": "dft", "energy_above_hull_meV_per_atom": 18, "magnetic_order": "none"}, "notes_on_the_results": {"notes": ["Without the coupling, the conduction edge at Γ is a threefold level. With it, the edge there is twofold, counting spins, and a fourfold level lies 11 meV higher, which is the split-off energy.", "Without the coupling, the valence edge isn't a threefold level that lies clear of the other bands, so it gets no split-off energy.", "The remaining notes are on the crystal's structure and ground state.", "The crystal lies 18 meV per atom above another structure of this formula, one built by analogy with a form of HfP₂O₇, in space group P2_1/c."]}, "run_times": {"this_property": ["r²SCAN+SOC single point with band energies (40 atoms, 3×3×3 k-mesh, with a search for the band edges over many further k-points): 24 s on 16 vCPUs (AMD EPYC)."]}}